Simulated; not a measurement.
{"formula": "NiTe6O13", "space_group": "R-3", "property": "magnetic ground state among collinear orders", "method": {"name": "r²SCAN+U (U = 2.4 eV on Ni)", "program": "dft", "known_error": "On oxides and halides with a U in our tests, it told rightly whether a magnet has a net moment or is an antiferromagnet in 158 of 184, missed measured ordered moments by 0.3 μB on average, and gave an order to 10 of 11 that really have none. Its competing phases and elements may have used one too. Put on one zero, their energies agreed within 0.13 meV per atom in nine of ten, but about one magnetic run in fifty ended in another state."}, "notes": ["The moments are spins alone, and a site's is that within a sphere whose radius is about 0.4 of its atom's shortest bond.", "The values with spin–orbit coupling rest on a further run, with no atom moved and the spins started along c. All the others leave it out.", "In our tests on oxides of divalent Mn or Ni, the gap in r²SCAN with a U was mostly too narrow, by up to 1.8 eV."], "caution": "Some of these results are doubtful; see the notes after them.", "structure": {"cell": {"a": 10.181, "c": 19.047}, "sites": [["Ni", "6c", 0, 0, 0.243], ["Te", "18f", 0.0637, 0.2331, 0.9089], ["Te", "18f", 0.0829, 0.238, 0.4047], ["O", "6c", 0, 0, 0.4127], ["O", "18f", 0.0028, 0.2528, 0.5523], ["O", "18f", 0.0551, 0.1936, 0.8127], ["O", "18f", 0.0554, 0.1833, 0.0698], ["O", "18f", 0.0932, 0.8894, 0.3066]], "relaxed_in": "r²SCAN+U (U = 2.4 eV on Ni)", "starting_structure": "a measured one from the Crystallography Open Database"}, "values": {"magnetic_order": "antiferromagnetic", "kind_of_order_is_decided_in_this_method": true, "net_moment_μB_per_formula_unit": 0.0, "site_moments_μB": {"Ni": [1.72, -1.72]}, "with_spin_orbit": {"sizes_of_spin_moments_μB": {"Ni": 1.72}}, "without_it_on_the_same_k_points": {"sizes_of_spin_moments_μB": {"Ni": 1.72}}, "list_of_orders": [{"order": "the ground state's order (spins opposed in all of the Ni–Ni pairs at 6.56 Å and all at 6.81 Å)", "energy_meV_per_magnetic_atom": -3.3}, {"order": "spins opposed in none of the Ni–Ni pairs at 6.56 Å and all at 6.81 Å", "energy_meV_per_magnetic_atom": -2.9}, {"order": "spins opposed in 2/3 of the Ni–Ni pairs at 6.56 Å and 2/3 at 6.81 Å", "energy_meV_per_magnetic_atom": -2.2}, {"order": "spins opposed in 1/3 of the Ni–Ni pairs at 6.56 Å and 2/3 at 6.81 Å", "energy_meV_per_magnetic_atom": -2.1}, {"order": "parallel spins", "energy_meV_per_magnetic_atom": 0}]}, "ground_state": {"method": "r²SCAN+U", "program": "dft", "energy_above_hull_meV_per_atom": 7}, "notes_on_the_results": {"notes": ["By their coarse meshes of k-points, the list's energies can be several meV off.", "Spins are opposed in all of the Ni–Ni pairs at 6.56 Å and in all at 6.81 Å. The spins form alternating (101) layers, 3.9 to 4.1 Å apart. With its spins parallel, the net moment is 2.00 μB per formula unit, which counts the spin outside the spheres too.", "This is the lowest state found from nine collinear starts. The list's distances and energies, per Ni, are from rougher runs with fewer k-points, on the structure relaxed from parallel spins. With the full k-points, and relaxed only where that promised a gain, this state lies 3.3 meV per Ni below parallel spins. Relaxing this order promised next to no gain, so its structure is the one to which the parallel start relaxed. The list leaves out further states, from −1.2 up."]}}